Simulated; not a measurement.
{"step": "Si–Cl + H₂O → Si–OH + HCl", "site": "a dangling bond on Si, backed by three Si", "place": "0.7 Å into the Si from interface 2, the lower (001) face of Si under HfO₂", "stack": "HfO₂ on Si(001)", "series": ["water at one passivated site (at H124, a dangling bond on Si, backed by three Si) in a stack of HfO₂ on Si(001), by the passivant"], "model": "The clean cell has 237 atoms and is 10.9 × 10.9 Å in the plane. It repeats 17 Å of Si and 14 Å of amorphous HfO₂, with no vacuum. The cell is a periodic stack of 17 Å of Si(001), at its own r²SCAN lattice in the plane, and 14 Å of amorphous HfO₂, of about 10.0 g/cm³. The channel's two faces have 24 Si–O and 4 Si–H bonds, and 2 Si–Si between their own atoms. The film has just enough oxygen to close every shell. The learned potentials NEP89 and PET-MAD melted the film and cooled it over about 160 ps, with restraints that kept the faces' chosen bonds, the layers and a small dipole, and kept it from crystallising. It was chosen from several such quenches for a clean gap and a weak field in the channel, in r²SCAN. r²SCAN made and undid 24 defects in it, to let it settle, and relaxed its atoms and its period. A real interface has many local structures, and this is only one model.", "method": "Plane-wave PAW DFT in our DFT code, with waves that fade out about a cutoff of 510 eV and end at 561, the one k-point (¼, ¼, ¼) and 0.01 eV of Gaussian smearing. A model of springs sketched routes for this step, with its possible partners and the sides from which they meet. PET-MAD and another learned potential followed those, and proposed 7 routes. The meta-GGA r²SCAN took a single point at each one's top, and relaxed the ends of the lowest 5, with all atoms free in a fixed lattice. It ran a climbing-image nudged elastic band of five inner images on 2 of them, and the one with about the lowest top is given, with a preference for the named bonds and for low ends. The screened hybrid HSE06 then relaxed that route's ends and band again. The values in the double range-separated hybrid HISS are single points on HSE06's structures. The values in r²SCAN+rVV10 and the GGA RPBE are single points on r²SCAN's structures. The periodic images of each stage's fitted dipole are removed by this study's own model of layered dielectrics. Every functional's start, top and end were solved with a search for lower electronic states. This is one step at one site of one model, and another mechanism can be lower. The energies have no vibrations, tunnelling or temperature.", "known_errors": "Against 10 measured activation energies of H₂'s reaction with dangling bonds and of the H's loss, with zero-point terms, HSE06 was 0.35 eV off on average (16% of their size). That missed our marks, but beat predicting no change between like cases. The others' mean misses were: HISS 0.36 eV (17%), r²SCAN 0.39 eV (18%). At the Si and Ge of a channel, its barriers counted from H₂ in the gas were on average 0.33 eV too low (21%), and its energies to free an H atom 0.48 eV too high (18%). Some of the measured barriers count from H₂ dissolved in the oxide, which could move that first error by 0.1 eV (6%) either way. Those are all in Si, SiGe, SiC or SiO₂, and no other material's, passivant's or step's energy was checked. In 162 cases drawn at random, a wider search from another seed found a top over 0.1 eV lower in r²SCAN for 11, by up to 1.05 eV (65% of its barrier). In 124 cases, VASP's r²SCAN barrier on the same structures differed by 0.01 eV on average (0.9%). A site alone was relaxed once from the clean stack's structure, with no search for lower forms. ", "notes": ["In HSE06 and r²SCAN the program warned that an end may lie above its minimum, which would make the barrier from it too low.", "In HSE06 the path dips at least 0.15 eV under its end on that side of the top, so the barrier from that dip is higher.", "In r²SCAN the path from the start has to climb at least 1.19 eV out of a well past the top, which is more than its barrier. So no rate is given that way.", "In r²SCAN the path passes a well of at least 1.19 eV, so it is more than one step, and only one of its tops was climbed.", "In r²SCAN the path dips at least 1.00 eV under its end on that side of the top, so the barrier from that dip is higher."], "conventions": "The reaction energy is the end's less the start's. Each is this route's own local minimum, with the reactants or the products side by side, and their lowest form can lie well under it. Atoms keep their numbers in the clean stack, but for added ones and the site's own H, which follow those, and z runs across the layers. Each near atom is given in one periodic image, so a bond may cross the cell's edge. An IAO charge is an atom's charge in our DFT code's intrinsic atomic orbitals.", "bonds_in_HSE06": {"broken": ["Si6–Cl238", "Hf169–Cl238", "O239–H241"], "formed": ["Si6–O239", "Hf169–O239", "Cl238–H241"]}, "barrier_eV": {"HSE06": 0.93, "HISS": 1.01, "r²SCAN": 0.9, "r²SCAN+rVV10": 0.92, "RPBE": 0.88}, "reverse_barrier_eV": {"HSE06": 1.21, "HISS": 1.3, "r²SCAN": 1.3, "r²SCAN+rVV10": 1.33, "RPBE": 1.17}, "reaction_energy_eV": {"HSE06": -0.28, "HISS": -0.29, "r²SCAN": -0.4, "r²SCAN+rVV10": -0.41, "RPBE": -0.29}, "eV over the neutral passivated site alone and H₂O in the gas": {"start": {"HSE06": 0.6, "HISS": 0.53, "r²SCAN": 0.38, "r²SCAN+rVV10": 0.12, "RPBE": 1.14}, "top": {"HSE06": 1.53, "HISS": 1.54, "r²SCAN": 1.27, "r²SCAN+rVV10": 1.04, "RPBE": 2.02}, "end": {"HSE06": 0.32, "HISS": 0.24, "r²SCAN": -0.02, "r²SCAN+rVV10": -0.29, "RPBE": 0.85}}, "agreement_of_the_functionals": {"spread_of_the_barrier": "0.13 eV, or 14% of HSE06's barrier", "all_give_the_reaction_energy_one_sign": true}, "paths": {"HSE06": {"distance_along_it_angstrom": [0.0, 3.39, 6.23, 6.83, 8.27, 10.76, 12.17], "uncorrected_energy_eV": [0.0, 0.93, 0.15, -0.05, -0.02, -0.44, -0.29], "lengths_angstrom": {"Si6–Cl238": [2.14, 3.07, 3.44, 3.37, 3.44, 3.25, 3.32], "Si6–O239": [3.19, 2.97, 1.79, 1.77, 1.74, 1.73, 1.73], "Hf169–Cl238": [2.69, 4.2, 4.21, 4.08, 4.15, 4.22, 4.21], "Hf169–O239": [3.6, 2.22, 2.25, 2.2, 2.18, 2.22, 2.23], "Cl238–H241": [2.54, 1.78, 1.3, 1.36, 1.3, 1.32, 1.3], "O239–H241": [0.96, 1.0, 1.83, 2.27, 2.51, 3.79, 2.59]}}, "r²SCAN": {"distance_along_it_angstrom": [0.0, 2.17, 4.32, 7.07, 8.99, 11.56, 12.97], "uncorrected_energy_eV": [0.0, 0.42, 0.9, 0.08, -1.41, -0.21, -0.4], "lengths_angstrom": {"Si6–Cl238": [2.15, 2.13, 3.05, 3.5, 3.4, 3.4, 3.37], "Si6–O239": [3.18, 3.17, 2.95, 1.8, 1.73, 1.74, 1.73], "Hf169–Cl238": [2.69, 2.98, 4.18, 4.25, 4.1, 4.25, 4.21], "Hf169–O239": [3.61, 2.63, 2.22, 2.25, 2.15, 2.21, 2.22], "Cl238–H241": [2.54, 2.24, 1.78, 1.31, 2.05, 1.31, 1.32], "O239–H241": [0.96, 0.96, 1.0, 1.67, 2.4, 2.73, 2.5]}}}, "hydrogen's_vibrations_in_r²SCAN": {"moving_atoms_with_all_others_held": ["H241"], "harmonic_modes_per_cm": {"start": [491, 1094, 3679], "top": [775, 1135, 2865], "end": [317, 561, 2251]}, "note": "The top's unstable mode needs atoms that are held here, so it isn't among these, and the top's zero-point term keeps a mode too many.", "zero_point_energy_to_add_eV": {"barrier": {"H": -0.03, "D": -0.022}, "reverse_barrier": {"H": 0.102, "D": 0.072}, "reaction_energy": {"H": -0.132, "D": -0.094}}}, "rates": {"about": "Estimates as (kT/h) exp(−barrier/kT), with any zero-point term above, and with no entropy or tunnelling. They are for atoms that already lie as at that end, so the supply of a reactant isn't in them. A barrier under 0.15 eV has none, nor has a path with no top between its ends, or an end that is held or that lies over a dip. The isotope ratio is from the harmonic partition functions of the modes above. An error of 0.1 eV is a factor of 18 at 125 °C, and of 6 at 400 °C.", "forward at 125 °C": {"log10_per_second": {"HSE06": 1.5, "HISS": 0.5}, "spread_in_decades": 1.0, "rate_over_that_with_D_for_every_moving_H": 1.4}, "forward at 400 °C": {"log10_per_second": {"HSE06": 6.4, "HISS": 5.8}, "spread_in_decades": 0.6, "rate_over_that_with_D_for_every_moving_H": 1.2}}, "electrons_in_HSE06": {"gap of Si, eV": 1.13, "start": {"iao_charges": {"Cl238": -0.18, "O239": -0.77, "H240": 0.37, "H241": 0.38, "Si6": 0.21}}, "top": {"iao_charges": {"Cl238": -0.4, "O239": -0.74, "H240": 0.4, "H241": 0.34, "Si6": 0.23}, "localised orbitals over the valence edge of Si": [{"eV": 0.88, "spin": "both", "filling": 0.0, "largest_shares": {"Si6": 0.36}}]}, "end": {"iao_charges": {"Cl238": -0.13, "O239": -0.78, "H240": 0.38, "H241": 0.17, "Si6": 0.44}}}, "ends_in_HSE06": {"start": [{"atom": "Cl238", "bonds_angstrom": {"Si6": 2.144, "Hf169": 2.69}, "bond_angles_degrees": [114.1]}, {"atom": "O239", "bonds_angstrom": {"H241": 0.96, "H240": 0.978}, "bond_angles_degrees": [101.2]}, {"atom": "H240", "bonds_angstrom": {"O239": 0.978}}, {"atom": "H241", "bonds_angstrom": {"O239": 0.96}}, {"atom": "Si6", "bonds_angstrom": {"Cl238": 2.144, "Si13": 2.313, "Si14": 2.321, "Si7": 2.399}, "bond_angles_degrees": [96.6, 106.5, 110.6, 110.9, 114.0, 116.2]}], "end": [{"atom": "Cl238", "bonds_angstrom": {"H241": 1.301}}, {"atom": "O239", "bonds_angstrom": {"H240": 1.012, "Si6": 1.728, "Hf169": 2.233}, "bond_angles_degrees": [103.5, 117.4, 138.2]}, {"atom": "H240", "bonds_angstrom": {"O239": 1.012}}, {"atom": "H241", "bonds_angstrom": {"Cl238": 1.301}}, {"atom": "Si6", "bonds_angstrom": {"O239": 1.728, "Si13": 2.332, "Si7": 2.385, "Si14": 2.402}, "bond_angles_degrees": [96.8, 106.6, 107.0, 109.0, 113.4, 123.7]}]}, "near_atoms_in_HSE06_angstrom": {"start": {"H241": [0.88, -0.88, 0.57], "O239": [0.13, -1.44, 0.78], "H240": [-0.15, -1.71, -0.12], "Cl238": [-0.43, 1.15, -0.21], "Si6": [-0.89, 1.38, 1.87], "Hf169": [-2.29, -0.22, -1.59], "O225": [-0.9, 0.28, -2.96], "O152": [-0.95, -1.83, -1.67], "O119": [2.46, -2.08, -0.31], "Si13": [-1.75, -0.58, 2.74], "O137": [-0.1, 3.03, -2.25], "O167": [1.88, -0.9, -2.97], "Si1": [2.84, -2.39, 1.23], "O116": [-1.86, -3.25, 0.81], "O158": [-3.24, 1.55, -2.07], "Si5": [-2.91, -2.05, 1.28], "O123": [-3.39, -1.32, -0.13], "Si14": [1.04, 2.19, 2.88], "Hf174": [2.12, 3.22, -1.84], "Si16": [1.06, -3.32, 2.51], "O125": [-2.51, 3.45, 0.01], "Hf217": [-0.17, 1.92, -4.07], "O155": [3.45, 1.57, -1.76], "Si22": [-0.25, -1.94, 3.96], "Hf147": [-2.1, 3.48, -1.94], "Si7": [-2.51, 3.13, 1.6], "O121": [1.84, 3.68, 0.07], "O230": [0.99, -3.39, -2.65], "Si8": [-0.67, -4.39, 1.22], "Si3": [2.55, 3.28, 1.46], "Hf153": [-1.56, -3.8, -1.67], "O118": [3.74, 2.21, 1.13], "O126": [-0.43, -4.85, -0.31], "Si21": [-3.1, 0.75, 4.14]}, "top, those over 0.1 Å from the start": {"H241": [0.0, 0.0, 0.0], "O239": [-0.77, -0.63, 0.06], "H240": [-0.46, -1.44, -0.41], "Cl238": [1.35, 1.16, -0.02], "Si6": [-0.84, 1.54, 2.09], "Hf169": [-2.25, -0.36, -1.57], "O225": [-0.76, 0.14, -2.81], "O152": [-0.94, -2.11, -1.81], "O119": [2.27, -2.1, -0.33], "Si13": [-1.8, -0.46, 2.72], "O137": [-0.11, 2.86, -2.13], "O167": [1.94, -1.04, -3.01], "Si1": [2.75, -2.23, 1.2], "O116": [-1.83, -3.12, 0.99], "O158": [-3.09, 1.44, -1.7], "O123": [-3.53, -1.49, -0.19], "Si14": [1.12, 2.41, 2.9], "Hf174": [2.22, 3.07, -1.72], "Si16": [1.03, -3.21, 2.54], "O125": [-2.41, 3.56, 0.03], "Hf217": [-0.09, 1.76, -3.93], "O155": [3.64, 1.47, -1.82], "Si22": [-0.28, -1.81, 3.96], "Hf147": [-2.07, 3.33, -1.91], "Si7": [-2.48, 3.24, 1.61], "O121": [2.03, 4.04, 0.05], "O230": [1.05, -3.53, -2.65], "Si8": [-0.69, -4.3, 1.27], "Si3": [2.62, 3.52, 1.45], "Hf153": [-1.58, -4.01, -1.77], "O118": [3.83, 2.46, 1.18], "O126": [-0.51, -4.82, -0.24], "Si21": [-3.07, 0.92, 4.15]}, "end, those over 0.1 Å from the start": {"H241": [1.39, 1.28, 0.74], "O239": [-1.05, 1.05, -0.11], "H240": [-0.54, 1.68, -0.71], "Cl238": [1.69, 0.28, -0.02], "Si6": [-1.0, 1.37, 1.59], "Hf169": [-2.21, -0.23, -1.53], "O225": [-0.83, 0.25, -2.89], "O119": [2.36, -2.3, -0.34], "O137": [-0.15, 2.77, -1.95], "O123": [-3.48, -1.41, -0.17], "Si14": [0.95, 2.17, 2.74], "Hf174": [2.31, 3.24, -1.79], "O125": [-2.61, 3.53, 0.0], "Hf217": [-0.09, 1.87, -3.95], "O155": [3.62, 1.61, -1.81], "O121": [1.91, 3.77, 0.08], "O118": [3.79, 2.3, 1.14]}}, "other_routes_in_r²SCAN": ["Its top lies 0.00 eV over the given one's, and in it O137–H241 also forms, Cl238–H240 also forms and Cl238–H241 doesn't change as named."], "run_times": ["r²SCAN relaxation in our DFT code (237 atoms): 120 s on 16 vCPUs (AMD EPYC).", "r²SCAN single point with a search for lower states in our DFT code, 2 runs (237 atoms): 243 to 977 s each on 16 vCPUs (AMD EPYC, Intel Xeon).", "sketches of the reaction's routes from a model of springs: 4 s on 2 vCPUs (AMD EPYC).", "searches for saddles and their ends with a learned potential, and not DFT (240 atoms): 116 s on one shared H100.", "r²SCAN single point in our DFT code, 7 runs (240 atoms): 63 to 144 s each on 16 vCPUs (AMD EPYC, AMD EPYC 9755, Intel Xeon).", "r²SCAN relaxation of a reaction's end in our DFT code, 3 runs (237 to 240 atoms): 146 to 155 s each on 16 vCPUs (AMD EPYC).", "r²SCAN relaxation of a reaction's end in our DFT code, 14 runs (240 atoms): 12 to 27 s each on one H100.", "search of the reaction's routes with the learned potential PET-MAD (240 atoms): 890 s on 16 vCPUs (Intel Xeon).", "r²SCAN elastic band in our DFT code, 2 runs (240 atoms): 81 to 92 s each on one H100.", "r²SCAN single point with a search for lower states in our DFT code, 3 runs (240 atoms): 17 to 25 s each on one H100.", "HSE06 relaxation in our DFT code (237 atoms): 712 s on 16 vCPUs (AMD EPYC).", "HSE06 single point with a search for lower states in our DFT code (237 atoms): 1,194 s on 32 vCPUs (AMD EPYC).", "HSE06 relaxation of a reaction's end in our DFT code, 2 runs (240 atoms): 28 to 29 s each on one H100.", "HSE06 elastic band in our DFT code (240 atoms): 300 s on one H100.", "HSE06 single point with a search for lower states in our DFT code, 4 runs (237 to 240 atoms): 62 to 67 s each on one H100.", "HSE06 relaxation of a reaction's end in our DFT code (237 atoms): 1,036 s on 16 vCPUs (Intel Xeon 6975P-C).", "HISS single point with a search for lower states in our DFT code, 3 runs (240 atoms): 79 to 80 s each on one H100.", "HISS single point with a search for lower states in our DFT code, 2 runs (237 atoms): 1,365 to 2,118 s each on 32 vCPUs (AMD EPYC).", "RPBE single point with a search for lower states in our DFT code, 3 runs (240 atoms): 12 to 13 s each on one H100.", "RPBE single point with a search for lower states in our DFT code, 2 runs (237 atoms): 215 to 220 s each on 16 vCPUs (AMD EPYC).", "r²SCAN+rVV10 single point with a search for lower states in our DFT code, 3 runs (240 atoms): 13 to 22 s each on one H100.", "r²SCAN+rVV10 single point with a search for lower states in our DFT code, 2 runs (237 atoms): 256 to 304 s each on 16 vCPUs (AMD EPYC, Intel Xeon 6975P-C).", "r²SCAN displacements of hydrogen in our DFT code, 3 runs (240 atoms): 326 to 396 s each on 16 vCPUs (AMD EPYC 9755, Intel Xeon 6975P-C)."]}